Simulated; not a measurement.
{"subject": "Segregation of Mg in place of Si to the (114)[1-10] symmetric tilt boundary of WSi2 (C11b)", "series": ["Guests in place of Si at the (114)[1-10] symmetric tilt boundary of WSi2 (C11b), in which the guest changes", "Mg in place of Si at the grain boundaries of WSi2 (C11b), in which the boundary changes"], "method": "Plane-wave PAW r²SCAN, at a cutoff of 330 eV, with no spin–orbit coupling, zero-point energy or entropy. The periodic cell has 144 sites and one guest for every 0.82 nm² of the boundary, 9.1 Å from its images. Its size is fixed, and its second boundary, whose atoms are held, is 12.0 Å away. The learned potential PET-MAD proposed forms at the boundary from 63 starts. r²SCAN relaxed 7 of those forms, mostly the likeliest to be lowest. The perfect crystal, in a cell of 81 sites, was searched likewise. Throughout, the perfect crystal included, the guest replaces one Si atom. It may prefer another sort of site, which isn't compared here. A guest beside a vacancy wasn't tried, and a large one may lie lower there. Relaxations ran to 0.015 eV/Å, looser than the program's default, on 4 k-points with a Gaussian smearing of 0.25 eV. Each energy is a single point on 29 k-points, at a smearing of 0.15 eV, with a search for lower electronic states, extrapolated to no smearing. In those the program solves a few k-points and interpolates to the rest, which isn't its default, and the search's trials take a coarser mesh. The other cells' meshes are about as dense. The other methods are such single points on r²SCAN's lowest structures, scaled to their own volume of WSi2: PBEsol (330 eV, lengths × 0.9988) and RPBE (330 eV, lengths × 1.011). Neighbours are an element's atoms up to 1.25 times as far as its nearest. A segregation energy is a form's energy less that of the guest's lowest form in the perfect crystal, so a negative one means that the boundary binds it. The perfect crystal's lowest form was also relaxed in r²SCAN in a cell of 432 sites. That changes its lowest energy by -0.25 eV in r²SCAN, -0.20 eV in PBEsol and -0.20 eV in RPBE, and the segregation energies count from there. Whether the guest would dissolve or precipitate isn't tested.", "known_errors": "In our tests on 6 cases in conducting compounds, twice the area moved the lowest segregation energy by 0.03 eV on average (3% of the mean size, and at most 0.05 eV), and the change in the work of separation by 0.02 eV on average (2% of the mean size, and at most 0.03 eV). Harder searches on other potentials found a form over 0.05 eV lower, in the bulk or at the boundary, in 1 of 20 random cases, and on the faces in 1 of 20. The wider cells were of NiAl, RuAl and TiN, the searches were in those, ZrN and TaN, and neither had a silicide or an antisite. In MoSi2 and WSi2 a defect's energy can converge slowly with the cell's size. So a weak binding's sign may differ at a lower coverage. ", "lab_check": "Too few measurements could be compared to pass or fail our segregation energies in conducting compounds. Against the only one, a loosely measured free energy in NiAl, r²SCAN bound the guest too strongly, by 438% of the measured size.", "clean_boundary": {"method": "r²SCAN", "crystal": "C11b", "disorientation_deg": 81.48, "energy_J_m2": 2.038, "excess_volume_A": 0.17, "work_of_separation_J_m2": 3.56, "roomiest_hole_radius_A": 2.04, "roomiest_hole_radius_in_the_bulk_A": 1.74, "repeat_in_coincidence_cells": 1, "found_by": "A search of 1,028 trials on interatomic potentials, ranked by the learned PET-MAD, varied the grains' slide, the boundary's number of atoms and its repeat, at the crystal's composition. r²SCAN relaxed the lowest candidates, and this is the lowest of those that ended soundly, or the simplest that ties with it. Another form lies within 3% of its energy."}, "in_the_perfect_crystal": [{"form": "in place of Si", "r²SCAN": {"site_without_the_guest": {"neighbours": "9 Si at a mean 2.88 Å and 5 W at a mean 2.61 Å", "Voronoi_volume_A3": 13.4}, "guest_to_neighbours_A": {"Si": [2.58, 2.62, 2.62, 2.62, 2.62, 3.17, 3.17, 3.17, 3.17], "W": [2.66, 2.71, 2.71, 2.71, 2.71]}, "guest_Voronoi_volume_A3": 13.9, "largest_move_of_the_host_A": 0.08, "guest_Bader_charge_e": 1.58}}], "at_the_boundary": [{"form": "in place of Si, 1.1 Å from the plane (the roomiest site)", "such_places_per_nm2": 3.68, "r²SCAN": {"site_without_the_guest": {"neighbours": "3 Si at a mean 2.56 Å and 5 W at a mean 2.61 Å", "Voronoi_volume_A3": 14.6}, "guest_off_that_site_A": 0.4, "guest_to_neighbours_A": {"Si": [2.47, 2.73, 2.83, 2.86, 2.96], "W": [2.68, 2.75, 2.81, 2.96, 2.97]}, "guest_Voronoi_volume_A3": 16.4, "largest_move_of_the_host_A": 0.46, "guest_Bader_charge_e": 1.59, "segregation_energy_eV": -0.31}}, {"form": "in place of Si, 2.6 Å from the plane", "such_places_per_nm2": 3.68, "r²SCAN": {"site_without_the_guest": {"neighbours": "6 Si at a mean 2.69 Å and 5 W at a mean 2.61 Å", "Voronoi_volume_A3": 13.3}, "guest_to_neighbours_A": {"Si": [2.58, 2.61, 2.62, 2.62, 2.63, 3.1, 3.13], "W": [2.69, 2.72, 2.73, 2.76, 2.77]}, "guest_Voronoi_volume_A3": 14.2, "largest_move_of_the_host_A": 0.28, "guest_Bader_charge_e": 1.58, "segregation_energy_eV": -0.04}}, {"form": "in place of Si, 0.2 Å from the plane", "such_places_per_nm2": 3.68, "r²SCAN": {"site_without_the_guest": {"neighbours": "5 Si at a mean 2.51 Å and 4 W at a mean 2.65 Å", "Voronoi_volume_A3": 13.5}, "guest_to_neighbours_A": {"Si": [2.36, 2.43, 2.56, 2.62, 2.71], "W": [2.58, 2.75, 2.76, 2.94]}, "guest_Voronoi_volume_A3": 14.6, "largest_move_of_the_host_A": 0.2, "guest_Bader_charge_e": 1.57, "segregation_energy_eV": -0.02}}, {"form": "in place of Si, 3.1 Å from the plane", "such_places_per_nm2": 3.68, "r²SCAN": {"site_without_the_guest": {"neighbours": "6 Si at a mean 2.69 Å and 5 W at a mean 2.62 Å", "Voronoi_volume_A3": 13.4}, "guest_to_neighbours_A": {"Si": [2.55, 2.6, 2.62, 2.64, 2.64, 2.96, 3.15, 3.16], "W": [2.68, 2.7, 2.73, 2.76, 2.79]}, "guest_Voronoi_volume_A3": 14.0, "largest_move_of_the_host_A": 0.21, "guest_Bader_charge_e": 1.58, "segregation_energy_eV": 0.06}}, {"form": "in place of Si, 1.7 Å from the plane", "such_places_per_nm2": 3.68, "r²SCAN": {"site_without_the_guest": {"neighbours": "6 Si at a mean 2.62 Å and 4 W at a mean 2.60 Å", "Voronoi_volume_A3": 13.4}, "guest_to_neighbours_A": {"Si": [2.42, 2.55, 2.56, 2.64, 2.68, 2.76, 2.99], "W": [2.63, 2.67, 2.69, 2.93]}, "guest_Voronoi_volume_A3": 14.0, "largest_move_of_the_host_A": 0.23, "guest_Bader_charge_e": 1.57, "segregation_energy_eV": 0.16}}, {"form": "in place of Si, 3.0 Å from the plane", "such_places_per_nm2": 3.68, "r²SCAN": {"site_without_the_guest": {"neighbours": "5 Si at a mean 2.61 Å and 5 W at a mean 2.60 Å", "Voronoi_volume_A3": 13.3}, "guest_to_neighbours_A": {"Si": [2.53, 2.57, 2.58, 2.69, 2.7, 3.08, 3.1, 3.14], "W": [2.66, 2.67, 2.68, 2.74, 2.74]}, "guest_Voronoi_volume_A3": 13.9, "largest_move_of_the_host_A": 0.12, "guest_Bader_charge_e": 1.59, "segregation_energy_eV": 0.24}}, {"form": "in place of Si, 1.6 Å from the plane (the tightest site)", "such_places_per_nm2": 3.68, "r²SCAN": {"site_without_the_guest": {"neighbours": "4 Si at a mean 2.48 Å and 5 W at a mean 2.61 Å", "Voronoi_volume_A3": 13.1}, "guest_to_neighbours_A": {"Si": [2.39, 2.43, 2.56, 2.61, 2.83], "W": [2.61, 2.66, 2.72, 2.77, 2.81]}, "guest_Voronoi_volume_A3": 13.8, "largest_move_of_the_host_A": 0.14, "guest_Bader_charge_e": 1.58, "segregation_energy_eV": 0.28}}], "lowest_form": {"segregation_energy_eV": {"r²SCAN": -0.31, "PBEsol": -0.32, "RPBE": -0.29}, "agreement": "The methods agree on the sign. In r²SCAN, PBEsol and RPBE the boundary binds the guest. They span 0.03 eV, or 9% of the largest."}, "cohesion": {"method": "The cell is parted at the weakest cut that was found for the clean boundary (others may be as weak) by 13 Å of vacuum, with a dipole correction, and relaxed. The change in the work of separation is the guest's energy on the faces less that in its lowest form at the boundary (Rice and Wang's measure), so a positive one strengthens it and a negative one embrittles it. This is ideal brittle parting, with no plasticity, and it matters only as far as the guest gathers there. r²SCAN relaxed 2 of the potential's forms on the faces.", "lab_check": "Too few measurements could be compared to pass or fail our changes to cohesion in conducting compounds. r²SCAN had the right sign for 0 of 2 guests that mechanical tests find to strengthen NiAl's boundaries, or for 2 of 2 with the guest left where the cut finds it. No other compound was checked.", "with_the_guest_in_its_lowest_form_on_or_just_under_either_face": {"form": "in place of Si, 0.9 Å beneath the outermost plane of a face that ends in Si, though open to the vacuum", "r²SCAN": {"site_without_the_guest": {"neighbours": "2 Si at a mean 2.50 Å and 4 W at a mean 2.60 Å"}, "guest_off_that_site_A": 0.55, "guest_to_neighbours_A": {"Si": [2.62, 3.07, 3.17, 3.19], "W": [2.8, 2.98, 3.0, 3.03]}, "largest_move_of_the_host_A": 0.41, "guest_Bader_charge_e": 1.55, "change_in_work_function_eV": -0.07, "segregation_energy_eV": -1.24}, "change_in_work_of_separation_eV_per_guest": {"r²SCAN": -0.93, "PBEsol": -0.98, "RPBE": -0.82}, "at_this_coverage": {"r²SCAN": {"J_m2": -0.18, "percent_of_the_clean_work": -5.1}}, "agreement": "The methods agree on the sign. In r²SCAN, PBEsol and RPBE it lowers the work of separation of the boundary. They span 0.16 eV, or 16% of the largest."}, "with_the_guest_left_where_that_cut_finds_it": "the same form"}, "structure": {"about": "The lowest form at the boundary, relaxed in r²SCAN, in Å, from the guest outwards. The boundary is normal to z.", "cell": [[6.813, -5.988, 0.0], [6.813, 5.988, 0.0], [0.0, 0.0, 24.01]], "atoms": "Mg 0.00 0.00 0.00; Si 2.27 -0.92 -0.36; W -1.63 0.95 -1.90; Si 0.25 -2.54 0.99; W -2.19 0.97 1.34; W 0.37 2.78 -0.22; Si 0.16 1.74 2.23; Si -2.68 -0.83 -0.55; Si 0.55 -2.57 -1.37; W 0.19 -0.79 2.85; W 2.45 0.96 1.37; Si -2.03 -1.57 1.80; Si 0.68 1.65 -2.67; Si -1.52 -1.68 -2.38; W 0.70 -0.86 -3.30; Si 2.50 -1.62 1.90; W 3.02 0.88 -1.82; W -1.89 -3.28 -0.22; Si -1.77 3.37 -1.46; Si -1.97 3.48 0.93; Si 3.00 -1.69 -2.42; Si -2.10 0.09 3.79; W 2.78 -3.33 -0.26; Si 2.50 3.48 0.95; Si 2.71 3.32 -1.42; Si 2.44 0.10 3.80; Si -1.57 0.01 -4.27; Si -4.54 0.20 0.31; Si 4.61 0.23 0.29; Si -2.10 2.64 3.33; Si 0.15 -3.35 3.36; Si 0.23 4.37 1.85; Si -1.55 2.56 -3.83; Si 0.15 0.96 4.78; Si 2.42 2.65 3.33; Si 0.72 4.32 -2.38; Si -3.84 1.66 -2.75; W -3.85 -0.88 -3.30; Si 0.71 -3.43 -3.80; Si -0.29 5.16 -0.46; W 0.12 -5.02 1.38; Si 2.98 0.01 -4.27; W -4.36 -0.76 2.81; Si -4.37 1.80 2.30; Si -1.55 -4.33 -2.68; Si 0.73 0.85 -5.25; W -2.13 -2.46 4.29; W 0.76 -5.06 -1.80; Si 2.99 2.54 -3.80; Si 0.15 -1.61 5.27; W 2.43 -2.48 4.30; Si 4.69 1.81 2.31; W 0.15 3.51 4.29; W 4.73 -0.77 2.82; W -1.55 -2.58 -4.76; W 0.73 3.40 -4.77; Si 0.73 -1.72 -5.73; W 2.98 -2.58 -4.78; W 5.24 -0.85 -3.32; W -2.13 1.80 5.77; W 2.41 1.80 5.77; Si -3.82 0.85 -5.26; Si -4.39 0.96 4.80; W -1.54 1.69 -6.27; Si -2.13 -0.77 6.29; Si 4.69 0.96 4.80; Si 2.41 -0.77 6.29; Si -1.53 -0.89 -6.75; Si -4.40 -1.61 5.27; Si -3.81 -1.73 -5.73; W 0.14 -4.19 5.77; W 3.01 1.69 -6.25; Si 4.69 -1.61 5.27; W 0.13 0.10 7.26; Si 0.14 2.65 6.77; Si -1.54 4.27 -5.73; Si -6.09 0.02 -4.26; Si 3.01 -0.88 -6.75; Si 5.27 0.85 -5.25; W 0.74 -4.30 -6.26; Si -6.64 0.09 3.80; Si 0.74 2.53 -7.22; W 0.75 -0.04 -7.73; Si -2.13 -3.34 6.77; Si 2.41 -3.34 6.78; Si 0.14 -2.49 7.75; Si -1.53 -3.46 -7.22; Si 0.14 5.22 6.29; Si 0.74 5.10 -6.74; W -4.42 0.10 7.26; Si -2.17 0.97 8.21; Si -3.80 2.52 -7.23; Si 2.37 0.97 8.21; W -3.79 -0.04 -7.73; W 4.67 0.10 7.26; Si 0.75 -2.61 -8.24; Si -2.13 3.50 7.75; Si 2.41 3.50 7.75; Si -1.51 0.82 -8.69; Si -1.52 3.38 -8.24; W -2.12 -1.61 8.72; W 2.42 -1.61 8.73; Si 3.03 0.82 -8.68; W 5.29 -0.04 -7.73; Si -3.80 -2.61 -8.24; W -1.52 -1.76 -9.21; Si 0.08 1.86 9.35; Si 0.10 -5.02 8.21; Si 0.12 -0.79 9.64; W 0.15 4.38 8.72; W 3.02 -1.76 -9.22; Si 0.77 1.66 -9.71; Si 0.76 -5.16 -8.68; W 0.75 4.22 -9.21; Si 0.73 -0.93 -10.19; Si -4.47 1.86 9.35; Si -3.77 1.66 -9.71; Si 4.62 1.86 9.35; Si -4.42 -0.79 9.64; W 0.02 -3.35 10.17; Si -1.82 0.22 10.58; Si 4.66 -0.79 9.64; Si -1.50 -4.33 -9.71; W -2.25 2.64 10.17; W 2.29 2.64 10.17; Si -3.82 -0.93 -10.19; Si 2.72 0.22 10.58; W -1.45 2.50 -10.67; Si -1.55 -0.03 -11.07; W 0.82 -3.49 -10.67; W 3.09 2.50 -10.67; Si 2.99 -0.03 -11.07; Si 5.27 -0.93 -10.19; Si 1.30 -1.68 11.44; W 0.59 0.74 11.82; Si -3.24 -1.68 11.44; Si -1.36 -2.74 -11.69; Si 0.91 3.24 -11.69; Si -0.97 4.31 11.44; Si -6.36 0.22 10.58; Si 3.18 -2.74 -11.69; W -3.95 0.74 11.82; Si -6.10 -0.03 -11.07; W 5.13 0.74 11.82"}, "run_times": ["relaxations with the learned potential PET-MAD, which propose the guest's sites, 3 runs (81 to 144 atoms): 58 to 327 s each on 16 vCPUs (AMD EPYC, Intel Xeon).", "r²SCAN relaxation, 17 runs (81 to 144 atoms): 35 to 405 s each on 8 vCPUs (AMD EPYC, AMD EPYC 9755, Intel Xeon).", "r²SCAN single point, with a search for lower electronic states, in the DFT code, 4 runs (81 atoms): 169 to 256 s each on 8 vCPUs (AMD EPYC).", "PBEsol stresses of the perfect crystal, for its lattice, in the DFT code (3 atoms): 22 s on 16 vCPUs (AMD EPYC).", "PBEsol single point, with a search for lower electronic states, in the DFT code, 4 runs (81 atoms): 83 to 322 s each on 8 vCPUs (AMD EPYC, Intel Xeon).", "RPBE stresses of the perfect crystal, for its lattice, in the DFT code (3 atoms): 25 s on 16 vCPUs (AMD EPYC).", "RPBE single point, with a search for lower electronic states, in the DFT code, 4 runs (81 atoms): 103 to 165 s each on 8 vCPUs (AMD EPYC).", "r²SCAN single point, with a search for lower electronic states, in the DFT code, 2 runs (144 atoms): 22 to 30 s each on one H200.", "r²SCAN single point, with a search for lower electronic states, in the DFT code, 9 runs (144 atoms): 231 to 1,146 s each on 16 vCPUs (AMD EPYC, AMD EPYC 9755, Intel Xeon).", "PBEsol single point, with a search for lower electronic states, in the DFT code (144 atoms): 202 s on 16 vCPUs (AMD EPYC).", "PBEsol single point, with a search for lower electronic states, in the DFT code, 5 runs (144 to 432 atoms): 15 to 29 s each on one H100.", "RPBE single point, with a search for lower electronic states, in the DFT code (144 atoms): 201 s on 16 vCPUs (Intel Xeon).", "RPBE single point, with a search for lower electronic states, in the DFT code, 2 runs (144 atoms): 16 to 23 s each on one H200.", "RPBE single point, with a search for lower electronic states, in the DFT code, 3 runs (144 to 432 atoms): 23 to 31 s each on one H100.", "r²SCAN relaxation (432 atoms): 12 s on one H100.", "r²SCAN single point, with a search for lower electronic states, in the DFT code, 2 runs (432 atoms): 43 to 51 s each on one H100."]}